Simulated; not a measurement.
{"stack_from_the_bottom_up": "W2N(001) | Ir(111)", "subject": "The electrical resistance and the adhesion of a clean, sharp join of two conductors, as at the floor of a via in a chip's wiring.", "series": ["Sharp joins with W2N(001) (what changes is the other conductor, and with it the match of the lattices)", "Sharp joins with Ir(111) (what changes is the other conductor, and with it the match of the lattices)"], "method": {"structure": "Plane-wave PAW r²SCAN in our DFT code, at 0 K, with a smooth cutoff centred on 570 eV and no spin–orbit coupling. The slab has 150 atoms and 94 Å², with vacuum beyond it and a dipole correction. Its crystals share one plane lattice, at which each bulk was relaxed along the normal. Each lead's outer planes keep that bulk's spacing, and the upper ones move as one block. The rest was relaxed with 10 k-points in the plane and 0.2 eV of Gaussian smearing, without spin.", "search": "The learned potentials PET-MAD-XS and PET-MAD proposed forms, in 900 relaxations and short anneals. Those varied each crystal's translation and twin, and the number of each lead's atoms at its face (by whole formula units), which come from or go to its bulk. The first, independent searches ended 0.00 and 0.09 J/m² over PET-MAD's lowest, and others went on from their forms, so a lower one may well exist. r²SCAN relaxed 8 forms, and the lowest that kept both leads' crystals whole is given. The faces, their terminations and orientation, and the repeat were chosen, and not searched. The interfaces were kept sharp, so mixing and reaction weren't tried.", "resistance": "Landauer transmission at zero bias between two semi-infinite perfect crystals, from plane-wave PAW DFT in our DFT code, in r²SCAN, PBEsol, LAK (the meta-GGA of Lebeda, Aschebrock and Kümmel) and PBEsol+SOC (with spin–orbit coupling), all on one structure. The junction's potential comes from a slab of 315 atoms, with about 15 Å or more of each crystal, k-points that span 38 Å or more, a Gaussian smearing of 0.1 eV and no search for lower electronic states. Each crystal's potential comes from a bulk run of its own. The plane waves fade out smoothly around 570 eV in r²SCAN, 480 eV in PBEsol, 570 eV in LAK and 480 eV in PBEsol+SOC. The conductance per area, G, is averaged over the electrons' energies at 300 K, with the atoms at rest, and is summed over 52 inequivalent k-points in r²SCAN, on a fixed mesh of 10×10. With G₁ and G₂ the perfect crystals' ballistic conductances, the specific resistance is 1/G − (1/G₁ + 1/G₂)/2, a formula that takes the arriving electrons' directions to be randomised. 1 fΩ m² is 10⁻¹⁵ Ω m².", "adhesion": "The work of adhesion parts two materials. A bare lead is left with a perfect, pure face, for which any atoms come from or go to its bulk. Each half keeps the stack's plane lattice, and was shaken and relaxed by r²SCAN, with no search for reconstructions. The energies are single points with 20 k-points and 0.15 eV of smearing, extrapolated to none, each with a search for lower electronic states, which tries other magnetic orders in r²SCAN only. PBEsol and RPBE use r²SCAN's structures, scaled evenly to their own mean volume of the two leads."}, "checks_and_errors": {"resistance": "This method missed its lab check. On sharp joins of 27 pairs of elemental metals, the main method differed from the resistances measured in cold, mostly sputtered multilayers by a factor of 1.8 on average, with 16 too high, and several off by over threefold. A magnet counted by a quarter of the sum of its two spins' resistances. Without the 4 pairs that mix most in those samples the mean factor was 1.6. Where two pairs' measurements differ by over 75%, it ordered them rightly 83% of the time. Through a layer of h-BN it was many orders of magnitude under the one measurement, whose transferred sheet may not have been in clean contact. We found no usable measurement for a conducting liner, a residue or a compound's join. As a second code, SIESTA with TBtrans repeated 88 of our smaller junctions in PBEsol, on the same structures and by the same formula. Of those, 53 had a liner or residue, and 81 were drawn at random. It gave no result on 2 more. It hadn't finished 2 more. Our DFT code's whole resistance differed from SIESTA's by a median 1.9%, and by at most 17%.", "adhesion": "Works of adhesion missed our lab check, on 12 similar pairs, nearly all with Cu. Clean cells at 0 K differed from the measurements, most of which were made hot, by 99% of their size on average (10 too high).", "our_tests_of_these_stacks": "In 12 stacks, longer leads with refined k-points moved the resistance by under 4%, but by 9% through graphene. In eight, denser k-points moved the work by under 1%. Relaxing 4 Å more of each lead moved the work by up to 3%, and the resistance by up to 4% in six joins and by 5, 9 and 21% through three crystalline films. In 12 joins drawn at random, a search of twice the effort from another seed found a form over 0.01 J/m² lower once, by 0.02 J/m². Another orientation can change both values far more. ", "limits": "A real join is often rough, mixed or contaminated. A small repeat has no widely spaced misfit dislocations, and fixes the crystals' orientation and strain."}, "layers_in_r²SCAN": {"lower W2N": {"crystal": "fcc metal with ordered N in half of its octahedral holes", "surface_cells": 5, "principal_strains_in_the_plane_percent": [2.1, 0.1], "strain_along_the_normal_percent": -1.1}, "upper Ir": {"crystal": "fcc", "surface_cells": 15, "principal_strains_in_the_plane_percent": [-0.1, -2.0], "strain_along_the_normal_percent": 0.6, "least_angle_between_its_closest_rows_of_metal_atoms_and_those_of_the_crystal_below_deg": 4}, "atoms_added_to_the_lower_and_the_upper_lead's_perfect_face": [0, 0]}, "resistance": {"by_method": {"r²SCAN": {"specific_resistance_fOhm_m2": 2.33, "conductance_per_fOhm_m2": 0.3035, "perfect_crystal's_ballistic_conductance_per_fOhm_m2": {"lower W2N": 0.705, "upper Ir": 1.94}, "percent_of_channels_reflected": {"lower W2N": 57.0, "upper Ir": 84.3}, "percent_that_must_reflect_for_want_of_a_channel_at_the_same_wavevector_of_this_cell": {"lower W2N": 0.0, "upper Ir": 64.0}, "change_in_the_resistance_on_every_other_k_point_percent": -0.8}, "PBEsol": {"specific_resistance_fOhm_m2": 2.25, "conductance_per_fOhm_m2": 0.3127, "perfect_crystal's_ballistic_conductance_per_fOhm_m2": {"lower W2N": 0.724, "upper Ir": 1.96}, "percent_of_channels_reflected": {"lower W2N": 56.8, "upper Ir": 84.0}, "percent_that_must_reflect_for_want_of_a_channel_at_the_same_wavevector_of_this_cell": {"lower W2N": 0.0, "upper Ir": 63.0}, "change_in_the_resistance_on_every_other_k_point_percent": -0.9}, "LAK": {"specific_resistance_fOhm_m2": 2.41, "conductance_per_fOhm_m2": 0.2952, "perfect_crystal's_ballistic_conductance_per_fOhm_m2": {"lower W2N": 0.697, "upper Ir": 1.9}, "percent_of_channels_reflected": {"lower W2N": 57.7, "upper Ir": 84.5}, "percent_that_must_reflect_for_want_of_a_channel_at_the_same_wavevector_of_this_cell": {"lower W2N": 0.0, "upper Ir": 63.0}, "change_in_the_resistance_on_every_other_k_point_percent": -1.0}, "PBEsol+SOC": {"specific_resistance_fOhm_m2": 2.39, "conductance_per_fOhm_m2": 0.294, "perfect_crystal's_ballistic_conductance_per_fOhm_m2": {"lower W2N": 0.672, "upper Ir": 1.85}, "percent_of_channels_reflected": {"lower W2N": 56.3, "upper Ir": 84.1}, "percent_that_must_reflect_for_want_of_a_channel_at_the_same_wavevector_of_this_cell": {"lower W2N": 0.0, "upper Ir": 64.0}, "change_in_the_resistance_on_every_other_k_point_percent": -1.7}}, "range_across_methods_as_percent_of_their_mean": 6.6, "what_it_adds_to_a_via_of_10_by_10_nm_in_r²SCAN_ohm": 23.3, "specific_resistance_if_the_join_scattered_every_electron_at_random_from_r²SCAN's_leads_fOhm_m2": 0.967}, "adhesion": {"lower W2N | upper Ir": {"work_of_adhesion_J_m2": {"r²SCAN": 4.46, "PBEsol": 4.53, "RPBE": 3.7}, "work_functions_of_the_parted_faces_in_r²SCAN_eV": {"lower half": 3.81, "upper half": 5.58}}}, "other_low_forms": [{"r²SCAN_energy_over_the_given_form_J_m2": 0.005, "r²SCAN_specific_resistance_fOhm_m2": 2.24, "doubts": ["Some of these results are doubtful; see the notes after them."], "notes_on_the_results": {"doubts": ["In r²SCAN: a crystal's potential in the slab strays from its bulk's by over 0.15 eV somewhere, so the slab may be too short."]}}], "with_copper_for_comparison": {"W2N(001) | Cu(111)": {"specific_resistance_fOhm_m2": {"r²SCAN": 2.91, "PBEsol": 2.78, "LAK": 2.95, "PBEsol+SOC": 2.97}, "work_of_adhesion_J_m2": {"r²SCAN": 2.81, "PBEsol": 3.0, "RPBE": 2.14}}, "Cu(111) | Ir(111)": {"specific_resistance_fOhm_m2": {"r²SCAN": 0.486, "PBEsol": 0.488, "LAK": 0.503, "PBEsol+SOC": 0.496}, "work_of_adhesion_J_m2": {"r²SCAN": 3.39, "PBEsol": 3.57, "RPBE": 2.62}}}, "bonds_and_charges_in_r²SCAN": {"lower W2N | upper Ir": {"spacing_of_the_two_first_layers_A": 2.37, "their_ranges_of_heights_A": [0.77, 0.48], "pairs_of_the_two_materials": {"N-Ir": {"shortest_A": 2.74}, "W-Ir": {"shortest_A": 2.46, "within_3.43_A": {"per_nm2": 33.0, "mean_A": 2.73}}}, "atoms_at_the_interface": {"lower W2N": {"W": {"atoms": 10, "mean_bader_charge_e": 1.1, "mean_hirshfeld_moment_muB": 0.0}, "N": {"atoms": 5, "mean_bader_charge_e": -1.47, "mean_hirshfeld_moment_muB": 0.0}}, "upper Ir": {"Ir": {"atoms": 15, "mean_bader_charge_e": -0.29, "mean_hirshfeld_moment_muB": 0.0}}}}, "the leads' deeper relaxed planes": {"lower W2N": {"W": {"atoms": 20, "mean_bader_charge_e": 0.86, "mean_hirshfeld_moment_muB": 0.0}, "N": {"atoms": 10, "mean_bader_charge_e": -1.65, "mean_hirshfeld_moment_muB": 0.0}}, "upper Ir": {"Ir": {"atoms": 30, "mean_bader_charge_e": 0.0, "mean_hirshfeld_moment_muB": 0.0}}}, "net_bader_charge_e_per_nm2": {"lower W2N": 4.6, "upper Ir": -4.6}}, "notes": ["In r²SCAN, PBEsol, LAK and PBEsol+SOC: a crystal's potential in the slab strays from its bulk's by over 0.15 eV somewhere, so the slab may be too short.", "r²SCAN found moments of up to 0.6 μB in the stack and 0.5 μB in the lower half, counting the slab's far faces. The other methods' single points lost them, so those moments may be an artefact of r²SCAN."], "structure": {"about": "The relaxed slab. Its first 30 atoms and its next 30 are perfect crystal, which the lower and the upper lead continue.", "cell_A": [[9.6959, 0.0, 0.0], [-0.1885, 9.6922, 0.0], [0.0, 0.0, 33.0]], "atoms_A": [["W", 2.89, 0.969, 8.749], ["W", 4.754, 4.846, 8.749], ["W", 6.617, 8.723, 8.749], ["W", 8.67, 2.908, 8.749], ["W", 0.838, 6.785, 8.749], ["N", 4.848, 0.0, 8.6], ["N", 6.712, 3.877, 8.6], ["N", 8.575, 7.754, 8.6], ["N", 0.932, 1.938, 8.6], ["N", 2.796, 5.815, 8.6], ["W", 5.78, 1.938, 8.438], ["W", 7.644, 5.815, 8.438], ["W", 0.0, 0.0, 8.438], ["W", 1.864, 3.877, 8.438], ["W", 3.728, 7.754, 8.438], ["W", 3.822, 2.908, 6.812], ["W", 5.686, 6.785, 6.812], ["W", 7.738, 0.969, 6.812], ["W", -0.094, 4.846, 6.812], ["W", 1.77, 8.723, 6.812], ["N", 2.89, 0.969, 6.65], ["N", 4.754, 4.846, 6.65], ["N", 6.617, 8.723, 6.65], ["N", 8.67, 2.908, 6.65], ["N", 0.838, 6.785, 6.65], ["W", 6.712, 3.877, 6.5], ["W", 8.575, 7.754, 6.5], ["W", 0.932, 1.938, 6.5], ["W", 2.796, 5.815, 6.5], ["W", 4.848, 0.0, 6.5], ["Ir", 4.091, 8.127, 23.608], ["Ir", 1.492, 8.773, 23.608], ["Ir", 8.59, 9.419, 23.608], ["Ir", 6.181, 0.373, 23.608], ["Ir", 3.582, 1.019, 23.608], ["Ir", 0.984, 1.665, 23.608], ["Ir", 8.082, 2.311, 23.608], ["Ir", 5.484, 2.957, 23.608], ["Ir", 2.886, 3.604, 23.608], ["Ir", 0.288, 4.25, 23.608], ["Ir", 7.385, 4.896, 23.608], ["Ir", 4.787, 5.542, 23.608], ["Ir", 2.189, 6.188, 23.608], ["Ir", 9.287, 6.834, 23.608], ["Ir", 6.689, 7.481, 23.608], ["Ir", 5.585, 8.563, 25.84], ["Ir", 2.987, 9.209, 25.84], ["Ir", 0.577, 0.163, 25.84], ["Ir", 7.675, 0.809, 25.84], ["Ir", 5.077, 1.455, 25.84], ["Ir", 2.479, 2.101, 25.84], ["Ir", 9.577, 2.747, 25.84], ["Ir", 6.978, 3.393, 25.84], ["Ir", 4.38, 4.04, 25.84], ["Ir", 1.782, 4.686, 25.84], ["Ir", 8.88, 5.332, 25.84], ["Ir", 6.282, 5.978, 25.84], ["Ir", 3.684, 6.624, 25.84], ["Ir", 1.085, 7.27, 25.84], ["Ir", 8.183, 7.917, 25.84], ["W", 7.664, 0.867, 14.617], ["W", 9.185, 5.234, 14.648], ["W", 2.162, 8.866, 14.657], ["W", 4.053, 2.7, 14.592], ["W", 5.777, 6.617, 14.732], ["N", 6.547, 8.631, 14.249], ["N", 1.276, 4.361, 14.439], ["N", 2.176, 6.955, 14.024], ["N", 1.358, 0.796, 14.079], ["N", 4.939, 4.648, 14.277], ["W", 0.466, 2.468, 14.761], ["W", 3.073, 5.329, 14.796], ["W", 4.736, 9.583, 14.484], ["W", 6.766, 3.718, 14.53], ["W", 8.381, 7.876, 14.595], ["W", 0.022, 0.079, 12.766], ["W", 1.987, 3.786, 12.667], ["W", 3.684, 7.516, 12.745], ["W", 5.825, 1.818, 12.676], ["W", 7.566, 5.826, 12.673], ["N", 1.81, 8.777, 12.402], ["N", 3.903, 2.873, 12.437], ["N", 5.642, 6.763, 12.521], ["N", 7.765, 0.923, 12.484], ["N", 9.564, 4.903, 12.478], ["W", 2.829, 1.068, 12.601], ["W", 4.737, 4.82, 12.273], ["W", 6.603, 8.681, 12.249], ["W", 8.665, 2.983, 12.56], ["W", 0.79, 6.799, 12.516], ["W", 0.886, 1.996, 10.762], ["W", 2.742, 5.772, 10.737], ["W", 4.633, 9.664, 10.767], ["W", 6.739, 3.85, 10.754], ["W", 8.603, 7.748, 10.768], ["N", 0.012, -0.006, 10.621], ["N", 1.822, 3.877, 10.557], ["N", 3.701, 7.747, 10.609], ["N", 5.776, 1.928, 10.551], ["N", 7.646, 5.804, 10.545], ["W", 3.857, 2.891, 10.355], ["W", 5.676, 6.792, 10.393], ["W", 7.777, 0.992, 10.402], ["W", 9.565, 4.862, 10.378], ["W", 1.79, 8.731, 10.362], ["Ir", 9.327, 6.805, 16.793], ["Ir", 6.697, 7.471, 16.958], ["Ir", 4.091, 8.13, 16.701], ["Ir", 1.481, 8.74, 17.014], ["Ir", 8.603, 9.381, 16.828], ["Ir", 6.16, 0.365, 16.862], ["Ir", 3.592, 1.02, 16.579], ["Ir", 0.998, 1.607, 17.048], ["Ir", 8.105, 2.314, 16.677], ["Ir", 5.499, 2.962, 16.857], ["Ir", 2.926, 3.586, 16.89], ["Ir", 0.286, 4.201, 16.991], ["Ir", 7.375, 4.897, 16.787], ["Ir", 4.748, 5.57, 16.943], ["Ir", 2.174, 6.162, 17.055], ["Ir", 1.072, 7.258, 19.212], ["Ir", 8.206, 7.905, 19.182], ["Ir", 5.592, 8.555, 19.131], ["Ir", 3.005, 9.195, 19.145], ["Ir", 0.571, 0.134, 19.208], ["Ir", 7.694, 0.804, 19.129], ["Ir", 5.091, 1.43, 19.125], ["Ir", 2.51, 2.079, 19.182], ["Ir", 9.588, 2.714, 19.191], ["Ir", 7.009, 3.382, 19.122], ["Ir", 4.407, 4.002, 19.16], ["Ir", 1.79, 4.67, 19.192], ["Ir", 8.886, 5.312, 19.182], ["Ir", 6.314, 5.965, 19.168], ["Ir", 3.704, 6.615, 19.172], ["Ir", 2.603, 7.684, 21.404], ["Ir", -0.002, 8.337, 21.435], ["Ir", 7.09, 8.986, 21.382], ["Ir", 4.498, 9.628, 21.386], ["Ir", 2.099, 0.574, 21.402], ["Ir", 9.183, 1.233, 21.411], ["Ir", 6.584, 1.875, 21.368], ["Ir", 3.997, 2.514, 21.4], ["Ir", 1.4, 3.163, 21.4], ["Ir", 8.485, 3.81, 21.398], ["Ir", 5.888, 4.457, 21.38], ["Ir", 3.299, 5.099, 21.398], ["Ir", 0.694, 5.745, 21.413], ["Ir", 7.793, 6.397, 21.397], ["Ir", 5.193, 7.045, 21.392]]}, "run_times": ["r²SCAN relaxation of a bulk crystal, in our DFT code (6 atoms): 16 s on 16 vCPUs (AMD EPYC).", "r²SCAN relaxation of a bulk crystal, in our DFT code (1 atoms): 6 s on 8 vCPUs (AMD EPYC).", "r²SCAN relaxation of the bulk crystals on their common plane lattice, in our DFT code (6 atoms): 184 s on 16 vCPUs (Intel Xeon).", "search for the stack's forms with the learned potentials PET-MAD-XS and PET-MAD, 4 runs (150 atoms): 809 to 1,921 s each on 16 vCPUs (AMD EPYC).", "r²SCAN relaxation of the stack, in our DFT code, 2 runs (150 atoms): 49 to 72 s each on one H100.", "r²SCAN relaxation of the stack, in our DFT code, 6 runs (149 to 153 atoms): 825 to 2,370 s each on 32 vCPUs (AMD EPYC, Intel Xeon).", "r²SCAN single point of a strained bulk crystal, in our DFT code, 2 runs (1 to 6 atoms): 178 to 184 s each on 16 vCPUs (Intel Xeon).", "r²SCAN single point, in our DFT code, 4 runs (75 to 150 atoms): 52 to 465 s each on one H100.", "r²SCAN relaxation of one of the parted halves, in our DFT code, 2 runs (75 atoms): 245 to 469 s each on 16 vCPUs (Intel Xeon).", "r²SCAN single point, in our DFT code, in which at least one calculation stopped for want of memory, 2 runs: 942 to 1,102 s each on 16 vCPUs (AMD EPYC, Intel Xeon).", "PBEsol relaxation of a bulk crystal, in our DFT code (6 atoms): 14 s on 16 vCPUs (AMD EPYC).", "PBEsol relaxation of a bulk crystal, in our DFT code (1 atoms): 5 s on 8 vCPUs (AMD EPYC).", "PBEsol single point, in our DFT code, 2 runs (75 atoms): 307 to 1,189 s each on 16 vCPUs (AMD EPYC).", "RPBE relaxation of a bulk crystal, in our DFT code (6 atoms): 40 s on 16 vCPUs (Intel Xeon).", "RPBE relaxation of a bulk crystal, in our DFT code (1 atoms): 5 s on 8 vCPUs (AMD EPYC).", "RPBE single point, in our DFT code, 2 runs (75 atoms): 1,364 to 1,374 s each on 16 vCPUs (AMD EPYC, Intel Xeon).", "PBEsol single point, in our DFT code (150 atoms): 44 s on one H100.", "RPBE single point, in our DFT code (150 atoms): 99 s on one H100.", "r²SCAN transmission in our DFT code, 2 runs (315 atoms): 243 to 244 s each on one H100.", "PBEsol transmission in our DFT code (315 atoms): 198 s on one H100.", "LAK transmission in our DFT code (315 atoms): 258 s on one H100.", "transmission in our DFT code, with no result as it ran out of memory: 223 s on one H100.", "PBEsol+SOC transmission in our DFT code, in which at least one calculation stopped for want of memory: 5 s on 32 vCPUs (Intel Xeon).", "PBEsol+SOC transmission in our DFT code (315 atoms): 3,669 s on one H100."]}